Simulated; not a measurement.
{"formula": "Np2N3", "space_group": "Ia-3", "property": "Bader charges", "method": {"name": "r²SCAN, with Bader's analysis of the density", "program": "our DFT code", "known_error": "In our tests on over 100 crystals, our DFT code's and VASP's mean charges of an element differed by 0.01 e in the median, and by about 0.3 e at most, in perchlorates, where our DFT code's match a calculation with all the electrons."}, "notes": ["Sites are numbered by element in the order of the structure's list, and are given only where an element's atoms differ by 0.05 e or more.", "A Bader charge is not an oxidation state: in a salt it's usually smaller, and in an alloy it also counts how the atoms share the space.", "Our own script averages the atoms' charges, and gives any maximum of the density on a bond between two like atoms of a non-metal or metalloid to those atoms.", "Electrons between the atoms, as in an electride, count as an atom's unless the density has a maximum there.", "The values leave out spin–orbit coupling.", "The remaining notes are on the crystal's structure and ground state.", "A partly filled 5f shell has several states in r²SCAN, and a calculation can end in one that is up to 0.1 eV per atom above the lowest, with another gap and another ranking of the magnetic orders. In our tests, r²SCAN's volumes for metals with moments on uranium, plutonium or americium ran from 6% too small to 15% too large.", "The ground state's moments on neptunium are the spins alone, without the orbital moments that spin–orbit coupling brings. The real moments on neptunium, and their order, may be quite different, and in many such metals they vanish.", "DFT can miss strong correlation in the 5f bands of neptunium, so the real states at the Fermi level may be quite different.", "r²SCAN can give a metal moments that are too large, or that the real one lacks, and can choose the wrong order."], "values": {"mean_charges_e": {"Np": 2.21, "N": -1.48}, "charges_of_unlike_sites_e": {"Np1": 2.27, "Np2": 2.2}, "mean_basin_volumes_Å3": {"Np": 17.4, "N": 13.9}}, "structure": {"cell": {"a": 10.697}, "sites": [["Np", "8a", 0, 0, 0], ["Np", "24d", 0.2773, 0, 0.25], ["N", "48e", 0.0993, 0.1312, 0.6323]], "relaxed_in": "r²SCAN", "starting_structure": "a measured one from the Crystallography Open Database"}, "ground_state": {"method": "r²SCAN", "program": "our DFT code", "energy_above_hull_meV_per_atom": 0, "magnetic_order": "ferromagnetic"}, "notes_on_the_results": {"notes": ["The remaining notes are on the crystal's structure and ground state.", "Spin–orbit coupling takes the ground state's density of states at the Fermi level from 0.31 to 0.38 per eV per atom."]}, "run_times": {"this_property": ["Our DFT code, r²SCAN single point with Bader charges (40 atoms, 256 k-points, spin-polarised): 4.3 min on 16 vCPUs (AMD EPYC)."]}}